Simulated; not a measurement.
{"formula": "Y4CN", "space_group": "Imma", "property": "surface energy and work function", "of": {"face": "(1 1 0)", "termination": "Y4CN, with Y4CN at 2.54 Å beneath it as cut"}, "method": {"name": "r²SCAN on a slab", "program": "dft", "known_error": "In our r²SCAN tests, work functions were 0.2 eV too low on average and up to 0.7 (37 faces of 16 crystals), and five elements' mean surface energies within 21% of measurement; compounds' are untested."}, "notes": ["The surface stress is rough: in our test on one face of a metal, it went from 0.8 to 1.9 N/m with the mesh and the thickness.", "The cut breaks 23.3 Y–Y (3.36 to 3.61 Å), 3.9 Y–C (2.48 Å) and 3.9 Y–N (2.46 Å) bonds per nm², for the two new faces together.", "The slab is bare and stoichiometric. A learned potential (PET-OMat) chose its cut and starting positions, from which r²SCAN relaxed it. A reconstruction may have been missed, and no other thickness was tried."], "values": {"surface_energy_J_per_m2": 0.97, "work_function_eV": 2.64, "tensile_surface_stress_averaged_over_directions_N_per_m": 1.3, "outer_atoms_move_out_from_slab_middle_A": {"Y": -0.06, "N": -0.2, "C": -0.15}}, "structure": {"cell": {"a": 7.167, "b": 7.223, "c": 10.144}, "sites": [["Y", "8h", 0, 0.0175, 0.2427], ["Y", "8i", 0.2364, 0.25, 0.0074], ["C", "4a", 0, 0, 0], ["N", "4c", 0.25, 0.25, 0.25]], "relaxed_in": "r²SCAN", "starting_structure": "a calculated one from the Alexandria database", "slab": {"atoms": 36, "thickness_A": 15.3, "surface_cell": {"a": 7.18, "b": 7.18, "gamma": 89.8}}}, "ground_state": {"method": "r²SCAN", "program": "dft", "energy_above_hull_meV_per_atom": 40, "magnetic_order": "none"}, "run_times": {"this_property": ["The learned potential PET-OMat, first guess at the structure, which DFT may not use (12 atoms): 10 s on 4 vCPUs (Intel Xeon).", "The learned potential PET-OMat, screening and relaxations of candidate slabs, 3 runs (at most 112 atoms): from 29 s (1 face) to 2.5 min (12 faces) on 16 vCPUs, summing to 4.2 min.", "r²SCAN relaxation in a fixed cell, 5 runs (cell with vacuum): from 25 s (24 atoms, 36 k-points, 5 steps) to 4.4 min (48 atoms, 18 k-points, 6 steps) on 16 vCPUs, summing to 7.5 min.", "r²SCAN single point, 7 runs: from 16 s (12 atoms, 832 k-points) to 3.5 min (24 atoms, 480 k-points) on 16 vCPUs, summing to 9.8 min.", "r²SCAN single point, 3 runs: from 97 s (12 atoms, 768 k-points) to 8.1 min (24 atoms, 64 k-points, cell with vacuum) on 4 vCPUs, summing to 14 min.", "Together these used 6.7 vCPU-hours.", "These runs were for 5 cuts of its faces together."]}}